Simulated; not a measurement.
{"formula": "CsNaAsCl6", "space_group": "P312", "property": "Bader charges", "method": {"name": "r²SCAN+rVV10, with Bader's analysis of the density", "program": "our DFT code", "known_error": "In our tests on over 100 crystals, our DFT code's and VASP's mean charges of an element differed by 0.01 e in the median, and by about 0.3 e at most, in perchlorates, where our DFT code's match a calculation with all the electrons."}, "notes": ["A Bader charge is not an oxidation state: in a salt it's usually smaller, and in an alloy it also counts how the atoms share the space.", "Our own script averages the atoms' charges, and gives any maximum of the density on a bond between two like atoms of a non-metal or metalloid to those atoms.", "The remaining notes are on the crystal's structure and ground state.", "r²SCAN+rVV10 can choose the wrong magnetic order, or give one to a crystal that really has none."], "caution": "The crystal's structure or ground state is in some doubt; see the notes after the results.", "structure": {"cell": {"a": 6.75, "c": 7.49}, "sites": [["Cs", "1a", 0, 0, 0], ["Na", "1d", "1/3", "2/3", 0.5], ["As", "1f", "2/3", "1/3", 0.5], ["Cl", "6l", 0.3853, 0.0405, 0.6856]], "relaxed_in": "r²SCAN+rVV10", "starting_structure": "a calculated one from the Alexandria database"}, "values": {"mean_charges_e": {"Cs": 0.9, "Na": 0.88, "As": 1.56, "Cl": -0.56}, "mean_basin_volumes_Å3": {"Cs": 38.9, "Na": 9.0, "As": 11.8, "Cl": 33.4}}, "ground_state": {"method": "r²SCAN+rVV10", "program": "our DFT code", "energy_above_hull_meV_per_atom": 105, "magnetic_order": "antiferromagnetic", "kind_of_order_is_decided_in_this_method": false}, "notes_on_the_results": {"notes": ["The basins leave out 12% of the cell, where the density is under 0.001 electrons per bohr³.", "The remaining notes are on the crystal's structure and ground state.", "The magnetic order is undecided, since the lowest states are too close to rank with confidence.", "The gap depends on the order: in r²SCAN+rVV10 and on the same k-points, another state, with a net moment of 1.0 μB per formula unit, has a gap that is 0.19 eV narrower.", "In r²SCAN+rVV10, a gap as narrow as this crystal's is often half the real one, or less."]}, "run_times": {"this_property": ["Our DFT code, r²SCAN+rVV10 single point with Bader charges (18 atoms, 75 k-points, spin-polarised): 73 s on 16 vCPUs (Intel Xeon)."]}}